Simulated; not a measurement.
{"formula": "TaCoSn", "space_group": "F-43m", "property": "lattice thermal conductivity", "of": {"temperature_K": 600}, "method": {"name": "the phonons' Boltzmann equation with three-phonon, four-phonon and isotope scattering, and wave-like tunnelling between branches, on forces from r²SCAN", "program": "The DFT code, phono3py 4.13 and FourPhonon 1.3, with our own scripts for the force constants", "known_error": "In our test of r²SCAN near 300 K on 44 crystals that are bonded in three dimensions, it lay typically 13% above single crystals' measured values and 50% above polycrystals', and one in ten was off by a factor of 2."}, "notes": ["The crystal is taken as perfectly ordered, and any mixing of its elements on one kind of site, as in a solid solution, would usually lower the conductivity, and greatly if their masses differ widely.", "The conductivity is a mean over directions, for the perfect lattice as it is at 0 K, whether or not that survives to this temperature.", "The force constants were fitted to the forces in 78 randomly displaced supercells, with Born charges found by perturbation theory with r²SCAN.", "The strongest bonds set the cubic forces' share, which says little of a loosely held atom.", "The carriers' medians are weighted by the heat that each mode carries, and that of the free path needn't be the product of the other two. These medians follow whichever modes still carry the heat, so more scattering can raise them.", "Branches are counted from the lowest at each wavevector.", "The phonons' mesh has 4,913 wavevectors, and a listed mode's share of the heat is that of all its equivalent wavevectors together. The modes nearest Γ also stand for the longer waves that the mesh misses, so their shares, and those of the lowest frequencies, depend on the mesh.", "Tunnelling between branches is in the conductivity, and is left out of the shares of the heat and of the medians.", "The grains' walls are taken to scatter every phonon.", "Wavevectors q are in the reciprocal axes of the conventional cell.", "The values leave out spin–orbit coupling.", "The remaining notes are on the crystal's structure and ground state.", "In an intermetallic compound, boride, carbide or silicide of a transition metal, the gap in r²SCAN can be too wide as well as too narrow."], "values": {"conductivity_W_per_m_K": 11, "isotopically_pure_conductivity_W_per_m_K": 11, "conductivity_in_100_nm_grains_W_per_m_K": 8.0, "frequency_below_which_heat_is_carried_in_100_nm_grains_cm-1": {"50%": 101, "90%": 169}, "percent_of_heat_by_the_lowest_three_branches_in_100_nm_grains": 85, "lattice_thermal_diffusivity_mm2_per_s": 4.7, "isochoric_heat_capacity_MJ_per_m3_K": 2.35, "heat_carriers": {"median_free_path_nm": 26, "median_speed_km_per_s": 2.7, "median_lifetime_ps": 9.3, "percent_of_heat_capacity_that_carries_half_the_heat": 3.5}, "frequency_below_which_heat_is_carried_cm-1": {"50%": 88, "90%": 160}, "percent_of_heat_by_frequency_cm-1": {"0 to 20": 5, "20 to 40": 11, "40 to 60": 15, "60 to 80": 11, "80 to 100": 16, "100 to 120": 19, "120 to 140": 10, "140 to 160": 2, "160 to 180": 6, "over 180": 4}, "percent_of_heat_by_branch": {"1": 23, "2": 31, "3": 35, "4": 5, "5": 2, "6": 2, "7 to 9": 1}, "modes_that_carry_the_most_heat": [{"branch": 3, "at": "q = (3/17, 1/17, 1/17)", "equivalent_wavevectors": 24, "frequency_cm-1": 57, "speed_km_per_s": 5.0, "lifetime_ps": 28, "percent_of_heat": 3.1}, {"branch": 3, "at": "q = (2/17, 0, 0)", "equivalent_wavevectors": 6, "frequency_cm-1": 35, "speed_km_per_s": 5.3, "lifetime_ps": 62, "percent_of_heat": 2.6}, {"branch": 3, "at": "q = (1/17, 1/17, 1/17)", "equivalent_wavevectors": 8, "frequency_cm-1": 29, "speed_km_per_s": 5.0, "lifetime_ps": 48, "percent_of_heat": 2.6}, {"branch": 3, "at": "q = (2/17, 2/17, 0)", "equivalent_wavevectors": 12, "frequency_cm-1": 47, "speed_km_per_s": 4.9, "lifetime_ps": 28, "percent_of_heat": 1.7}, {"branch": 3, "at": "q = (5/17, 3/17, 1/17)", "equivalent_wavevectors": 48, "frequency_cm-1": 96, "speed_km_per_s": 4.4, "lifetime_ps": 10, "percent_of_heat": 1.6}, {"branch": 2, "at": "q = (2/17, 0, 0)", "equivalent_wavevectors": 6, "frequency_cm-1": 18, "speed_km_per_s": 2.6, "lifetime_ps": 130, "percent_of_heat": 1.4}, {"branch": 1, "at": "q = (2/17, 0, 0)", "equivalent_wavevectors": 6, "frequency_cm-1": 18, "speed_km_per_s": 2.6, "lifetime_ps": 130, "percent_of_heat": 1.4}, {"branch": 1, "at": "q = (1/17, 1/17, 1/17)", "equivalent_wavevectors": 8, "frequency_cm-1": 17, "speed_km_per_s": 3.0, "lifetime_ps": 70, "percent_of_heat": 1.3}], "heat_capacity_weighted_anharmonic_linewidth_percent_of_frequency": 1.1, "cubic_forces_at_classical_thermal_displacements_percent_of_harmonic": 16, "four_phonon_percent_of_heat_carrying_phonons_scattering": 6, "tunnelling_percent_of_conductivity": 1}, "structure": {"cell": {"a": 5.919}, "sites": [["Ta", "4a", 0, 0, 0], ["Co", "4c", 0.25, 0.25, 0.25], ["Sn", "4b", 0.5, 0.5, 0.5]], "relaxed_in": "r²SCAN", "starting_structure": "a calculated one from the Materials Cloud three-dimensional crystals database, as copied in the data set Massive Atomic Diversity"}, "ground_state": {"method": "r²SCAN", "program": "dft", "energy_above_hull_meV_per_atom": 0, "magnetic_order": "none"}, "notes_on_the_results": {"notes": ["The conductivity would be 7% higher without four-phonon scattering, and 2% lower in the relaxation-time approximation.", "Our own correction for the longest sound waves, which phono3py's mesh samples poorly, gives 6% of the conductivity.", "By the fitted force constants, the lowest optical mode at Γ is 184 cm⁻¹, with 51% of its kinetic energy on Sn and 46% on Ta; and the lowest mode of the waves that double the cell, at X, is 93 cm⁻¹, moving the atoms mostly along the wavevector, with 63% of its kinetic energy on Ta and 37% on Sn.", "A separate calculation of its harmonic spectrum, by frozen waves, found no imaginary mode at its own wavevectors."]}, "run_times": {"this_property": ["Drawing of randomly displaced supercells: 1 s on 4 vCPUs (AMD EPYC).", "r²SCAN single point, 78 runs: from 15 s (18 atoms, 18 k-points) to 47 s (30 atoms, 18 k-points) on 4 vCPUs (AMD EPYC), summing to 39 min.", "r²SCAN single point, 4 runs (30 atoms): from 23 s (36 k-points) to 36 s (48 k-points) on 16 vCPUs (AMD EPYC), summing to 2.0 min.", "r²SCAN DFPT permittivity and Born charges with their ground state (3 atoms, 7×7×7 k-mesh, further k-points of its own for the field's response): 11 s on 4 vCPUs (AMD EPYC).", "phono3py and FourPhonon, phonon Boltzmann transport with three-phonon scattering and randomly sampled four-phonon processes, after a fit of force constants to given forces (3 atoms, 4,913 three-phonon q-points): 1.8 min on 16 vCPUs (AMD EPYC).", "Together these used 3.6 vCPU-hours."]}}